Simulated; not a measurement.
{"molecule": "SnH(NMe2)2", "what": "The cross section and rate for the ionisation of bis(dimethylamido)hydridotin by electrons, with its polarisability, in the gas", "formula": "C4H13N2Sn", "ligands": {"NMe2": "dimethylamido"}, "about": "Each species is calculated as one molecule in vacuum, in its lowest form found. Molecules are chosen to fill series, and some have never been made.", "series": ["The ions of MH(NMe2)2, in the gas", "The ions of Sn(NMe2)2X, in the gas", "The ions of SnHX2, in the gas", "The ions of SnHₙ(NMe2)2, in the gas", "The ions of SnH₃₋ₙ(NMe2)ₙ, in the gas", "The ions of SnH(NMe2)ₙ, in the gas"], "method": {"structure": "The lowest form found of the neutral, a doublet, from starts that the learned potential OrbMol-v2 proposed. It was relaxed in ωB97X-D3(BJ), in PySCF.", "cross_section": "The binary-encounter-Bethe (BEB) model of Kim and Rudd (Phys. Rev. A 50, 3954), a formula with no fitted constant, on the binding and kinetic energies of Hartree–Fock orbitals from PySCF 2.15.1. Those are in def2-TZVP. The level with the largest share (86%) of the orbital that ωB97X-D3(BJ)'s ion lacks is moved to ωB97M-V's vertical ionisation energy, as is any that lies above that, and the others keep Hartree–Fock's energies, which are often too deep. The rates depend strongly on those levels, so they're rougher than the peak. It's the total over all the ions that a collision gives, but leaves out excitation followed by autoionisation. Orbitals of like energies are listed together. Atoms beyond Ne have that basis uncontracted, and SBKJC core potentials, after Huo and Kim (Chem. Phys. Lett. 319, 576). Ionisation from those cores is left out.", "on_G₀W₀'s_levels": "The same sum, on ωB97X-D3(BJ)'s orbitals in that basis, with their binding energies from PySCF's G₀W₀ (density-fitted, by analytic continuation), and with no level moved. Each estimates a band of the photoelectron spectrum, without spin–orbit coupling, though beyond about 20 eV a real band often breaks up into satellites. Levels that DFT puts deeper than 40 eV only keep DFT's energies, and are marked so. A level's make-up is Löwdin's, in the free atoms' orbitals. Each spin has levels of its own, which only roughly stand for the ion's multiplets.", "dipole_and_polarisability": "ωB97M-V without its VV10 term, in PySCF, with all electrons in x2c-TZVPPall and diffuse functions. The polarisability is the electronic part alone, from the dipole in small static fields."}, "checks_against_measurements": ["On 13 measured peak cross sections of main-group molecules (etchants, CO2 and halides of Si, Ga, Ge and Sn), BEB on Hartree–Fock's levels is off by a mean of 1.54 Å² (20.6%), and it misses the limits that were set beforehand (20% in values, 50% in their differences, and 85% of those with the right sign). Its mean signed error is -9.8%, and its largest is 3.71 Å². Its differences between related molecules are 38% off, and 10 of the 11 that are clearly not zero have the right sign. On those 13, BEB on G₀W₀'s levels is off by 22.7%, and misses the limits too. On 7 more (alcohols, oxides of nitrogen and C2H2), which are too few to judge, the two are off by 12.5% and 20.6%, or 16.1% and 19.5% with a rough value for SiMe4.", "The rates, and the cross sections away from the peak, aren't checked.", "On 240 measured photoelectron bands up to 20 eV, of 50 small closed-shell molecules with no metal (matched in order), G₀W₀ is off by a mean of 0.24 eV (1.6%) and at most 1.0 eV, which passes the limit of 3% that was set beforehand. On 58 measured first bands of closed shells, many with heavy atoms, G₀W₀ is off by a mean of 0.15 eV (1.3%) and at most 0.5 eV, which passes the limit of 3% that was set beforehand. Radicals' aren't checked.", "On 16 measured polarisabilities (of hydrides, halides, three metallocenes and OsO4), ωB97M-V is off by a mean of 0.31 Å³ (3.6%), which passes the limit of 6% that was set beforehand, as do its trends. It had no case like this one, so this counts as unchecked."], "doubts": ["Some of these results are doubtful; see the notes after them."], "vertical_ionisation_energy_eV": {"ωB97M-V": 6.97, "PBE0-D3(BJ)": 6.75, "r²SCAN-D4": 6.64, "B2GP-PLYP-D3(BJ)": 6.98, "CCSD(T)": 6.86}, "Hartree–Fock_orbitals_[binding_eV,kinetic_eV,electrons]": [[8.1, 27.1, 1, "moved to the ionisation energy"], [8.6, 38.4, 1], [9.2, 34.5, 1], [9.7, 41.7, 1], [10.6, 29.7, 1], [11.6, 27.6, 1], [12.0, 36.5, 2], [12.3, 28.3, 1], [13.7, 33.6, 4], [14.5, 27.2, 4], [14.6, 23.3, 1], [15.1, 21.7, 1], [16.1, 33.4, 4], [16.6, 26.5, 4], [16.9, 26.9, 2], [18.1, 24.5, 1], [18.5, 23.9, 1], [22.2, 38.9, 2], [22.7, 35.9, 2], [25.6, 36.8, 4], [31.8, 46.1, 3], [32.3, 46.3, 1], [306.0, 436.0, 8], [422.7, 601.9, 4]], "BEB_cross_section_Å²": {"8 eV": 0.179, "10 eV": 0.722, "12 eV": 1.57, "15 eV": 3.38, "20 eV": 7.61, "30 eV": 13.9, "50 eV": 18.9, "70 eV": 19.9, "100 eV": 19.2, "200 eV": 15.0, "500 eV": 8.73, "1000 eV": 5.26}, "its_peak": {"eV": 72, "Å²": 19.9}, "BEB_rate_coefficient_for_Maxwellian_electrons_m³_per_s": {"kT = 2 eV": {"value": 9.5e-16, "with_the_methods'_highest_and_lowest_ionisation_energies": [9.5e-16, 1.1e-15]}, "kT = 3 eV": {"value": 5.6e-15, "with_the_methods'_highest_and_lowest_ionisation_energies": [5.6e-15, 6e-15]}, "kT = 5 eV": {"value": 3e-14, "with_the_methods'_highest_and_lowest_ionisation_energies": [3e-14, 3.1e-14]}, "kT = 10 eV": {"value": 1.4e-13, "with_the_methods'_highest_and_lowest_ionisation_energies": [1.4e-13, 1.5e-13]}}, "on_G₀W₀'s_levels": {"G₀W₀_levels_[binding_eV,kinetic_eV,electrons,make-up]": [[7.2, 30.0, 1, "40% N 2p, 28% Sn 5p"], [7.8, 40.9, 1, "72% N 2p"], [8.4, 42.8, 1, "72% N 2p, 20% H 1s"], [8.6, 32.8, 1, "53% N 2p"], [9.4, 29.0, 1, "39% N 2p, 28% Sn 5p"], [11.0, 33.0, 2, "36% N 2p, 29% H 1s"], [11.2, 38.5, 1, "44% N 2p, 21% H 1s"], [11.4, 28.4, 1, "37% H 1s, 28% N 2p"], [13.0, 33.9, 4, "52% C 2p, 33% H 1s"], [13.7, 28.0, 4, "59% C 2p, 38% H 1s"], [13.8, 23.2, 1, "36% H 1s, 35% C 2p"], [14.1, 22.8, 1, "36% C 2p, 35% H 1s"], [14.9, 34.0, 4, "48% C 2p, 27% N 2p"], [15.2, 27.1, 4, "51% C 2p, 25% H 1s"], [15.6, 27.4, 2, "48% C 2p, 22% H 1s"], [16.7, 24.7, 2, "29% C 2p, 27% N 2p"], [19.8, 40.1, 2, "32% H 1s, 22% C 2p"], [20.1, 35.9, 2, "28% H 1s, 22% C 2s"], [22.7, 38.0, 4, "48% C 2s, 32% H 1s"], [27.2, 46.9, 4, "43% N 2s, 26% C 2s"], [280.0, 435.5, 8, "99% C 1s", "DFT's"], [391.7, 601.4, 4, "100% N 1s", "DFT's"]], "BEB_cross_section_Å²": {"8 eV": 0.142, "10 eV": 0.971, "12 eV": 2.1, "15 eV": 4.42, "20 eV": 9.48, "30 eV": 16.5, "50 eV": 21.7, "70 eV": 22.5, "100 eV": 21.6, "200 eV": 16.7, "500 eV": 9.62, "1000 eV": 5.79}, "its_peak": {"eV": 68, "Å²": 22.5}, "BEB_rate_coefficient_for_Maxwellian_electrons_m³_per_s": {"kT = 2 eV": 1.2e-15, "kT = 3 eV": 7.1e-15, "kT = 5 eV": 3.8e-14, "kT = 10 eV": 1.7e-13}, "agreement": "Its first level, at 7.19 eV, is 3% above ωB97M-V's vertical ionisation energy. Its peak is 13% above that on Hartree–Fock's levels, and its rate at kT = 3 eV is 27% above theirs."}, "in_ωB97M-V": {"dipole_moment_D": 0.8, "mean_polarisability_Å³": 19.0}, "atoms_in_ωB97X-D3(BJ)_Å": "Sn 0.000 0.000 0.000; H -1.695 0.043 -0.391; C 2.348 -0.498 -1.853; N 0.926 -0.219 -1.798; C 0.208 -0.788 -2.922; H 2.574 -1.583 -1.893; H 2.865 -0.083 -0.972; H 2.801 -0.035 -2.751; H 0.551 -0.332 -3.870; H 0.350 -1.885 -3.017; H -0.872 -0.590 -2.834; C 1.683 2.535 0.112; N 0.431 1.933 0.523; C -0.037 2.415 1.808; H 1.573 3.636 0.073; H 2.526 2.316 0.801; H 1.955 2.191 -0.897; H -0.992 1.935 2.077; H -0.215 3.506 1.760; H 0.680 2.233 2.634", "notes_on_the_results": {"doubts": ["In ωB97M-V, SnH(NMe2)2⁺ at the neutral's structure is a mixture of spins (⟨S²⟩ is 0.38, against 0.00 for a pure singlet), and no energy is corrected for that."]}, "run_times": ["ωB97X-D3(BJ) relaxations of a neutral species, with its vibrations, and its single points in four functionals and with spin–orbit coupling, and its ions at that structure, its Hartree–Fock orbitals and its dipole in small fields, in PySCF (20 atoms): 1,654 s on 8 vCPUs (AMD EPYC).", "ωB97X-D3(BJ) single points of a neutral and its cation, with the neutral's Hartree–Fock orbitals and G0W0 levels, in PySCF (20 atoms): 347 s on 8 vCPUs (AMD EPYC)."]}